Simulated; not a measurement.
{"formula": "KZnSeF", "space_group": "P6_3mc", "property": "orbital make-up of the electronic states", "method": {"name": "r²SCAN, with Löwdin's projections of the states", "program": "our DFT code", "known_error": "In our tests on 61 crystals, our DFT code and VASP agreed within 0.05 eV on a centre and 1 point on a share nine times in ten, but another choice of orbitals often changes a share by 10 to 60% of itself, and typically moves a centre by 0.1 eV, or by 0.3 for an early metal's d and 0.7 for a metal's p."}, "notes": ["Our DFT code projects the states on free atoms' orbitals, made orthogonal by Löwdin's method, and our own script averages over energy, so counts and shares are approximate.", "A shell's centre is the mean energy of the middle 80% of its filled states, over all its element's atoms, and its marks are the means around their 10% and 90% points. Its count includes its share of the bonds, so a formally empty shell has one too.", "What a shell has below the lowest energy that is counted, as in the 2s bands of N, O and F, is left out, so its count can be short.", "In our tests against measurement (in arXiv:1505.05245 and arXiv:2007.11150), r²SCAN put the d states of Zn and Cd 1.6 to 3.2 eV too high.", "Energies are from the valence-band top, and states are counted down to −12 eV, or −17 for K 3p and Zn 3d. A shell may have gaps between its marks, so its centre is a mean and needn't be a level. Weight in a distant band can pull a mark far out, and the centre too.", "The shares of the highest filled and the lowest empty state are means over any states that are degenerate with them. Those within 0.3 eV can differ, since a flatter band nearby can outweigh that state.", "These states are calculated without spin–orbit coupling, which would split Se 4p.", "The remaining notes are on the crystal's structure and ground state.", "The gap in r²SCAN is typically 20 to 30% too narrow, by our tests."], "caution": "Some of these results are doubtful; see the notes after them.", "values": {"filled_shells": {"K 3p": {"electrons_per_atom": 6.0, "centre_eV": -12.58, "lower_mark_eV": -12.7, "upper_mark_eV": -12.4}, "Zn 3d": {"electrons_per_atom": 10.0, "centre_eV": -5.87, "lower_mark_eV": -6.2, "upper_mark_eV": -4.7}, "Se 4p": {"electrons_per_atom": 5.2, "centre_eV": -1.65, "lower_mark_eV": -4.5, "upper_mark_eV": -0.7}, "F 2p": {"electrons_per_atom": 5.8, "centre_eV": -3.89, "lower_mark_eV": -5.7, "upper_mark_eV": -3.0}}, "shares_within_0.3_eV_of_the_valence_band_top_percent": {"Se 4p": 89, "Zn 3d": 7, "F 2p": 1, "the rest": 3}, "shares_within_0.3_eV_of_the_conduction_band_bottom_percent": {"Se 4p": 8, "F 2p": 1, "the rest": 90}, "shares_of_the_highest_filled_state_percent": {"Se 4p": 90, "Zn 3d": 7, "F 2p": 1, "the rest": 2}, "shares_of_the_lowest_empty_state_percent": {"Se 4p": 4, "F 2p": 1, "the rest": 95}}, "structure": {"cell": {"a": 4.067, "c": 12.429}, "sites": [["K", "2b", "1/3", "2/3", 0], ["Zn", "2a", 0, 0, 0.2383], ["Se", "2b", "1/3", "2/3", 0.2969], ["F", "2a", 0, 0, 0.0809]], "relaxed_in": "r²SCAN", "starting_structure": "a calculated one from the Alexandria database"}, "ground_state": {"method": "r²SCAN", "program": "our DFT code", "energy_above_hull_meV_per_atom": 1, "magnetic_order": "none"}, "notes_on_the_results": {"notes": ["The highest energy at which K 3p holds most of the states is −12.44 eV, and the next band begins 0.10 eV above that.", "The rest of the states lies in shells that aren't named, such as most elements' outer s, or in no orbital, as between the atoms. At the conduction-band bottom it is so large that the named shells are a poor description. Most metals' empty p shells aren't projected on, so their neighbours' counts and shares take in part of that weight."]}, "run_times": {"this_property": ["Our DFT code, r²SCAN single point with density of states (8 atoms, 147 k-points, 1,280-point k-mesh for the density of states): 15 s on 16 vCPUs (Intel Xeon)."]}}